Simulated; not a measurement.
{"series": "A radical breaks one of a surface atom's bonds (the etchant: F; the surface: Si(100)-(2×1), with one F on each dimer atom; the site: 1; the bond: to *SiF (a dimer bond); the atom's end groups: F; the atom's bonds to the solid: 3; the atom that the radical attacks: the reacting one)", "what_changes": "the dopant", "about": "These values are gathered from the members' own records, and the series may have further members that aren't given here. A pair of members is compared in the methods that have both. The methods disagree on it if two put it in opposite orders, each by more than any stated margin, and it's otherwise too close to tell if one is within that margin. Signs are counted likewise. A percentage is null where the mean size is within the margin. Agreement between methods doesn't show that they're right.", "quantities": [{"quantity": "the reaction energy, in eV", "methods_and_checks": [{"for": ["As", "P"], "about": "Plane-wave PAW DFT on slabs in the DFT code, with no zero-point terms. A learned potential proposed the structures, r²SCAN+rVV10 converged them, and any other method is a single point on those. For five abstractions of H from silanes and germane by H or Br atoms in the gas, whose measured activation energies are 0.03 to 0.22 eV, r²SCAN+rVV10 and HSE06-D3(BJ) gave no barrier, and CCSD(T) on r²SCAN+rVV10's paths was 67% too low, so all missed our mark. The highest step of one atom's removal didn't predict the measured activation energies of eight whole etches of Si and SiO₂, and missed our mark. Three of those, all by halogens or their atoms, had a stage for which no path to a stable product was found, and the other five were off by 0.8 eV on average (about 80%). RPBE has no dispersion term, so can put a state that dispersion binds, as it does a large adsorbed molecule, far too high. The methods' agreement is therefore also counted without it. One dopant atom in so small a slab is very heavy doping (about 2% of its Si atoms), with no depletion layer. Where its carrier leaves the band for the reacting site, the k-mesh is coarse: in the DFT code a finer one lowered two such barriers on B-doped Si by 0.09 eV (6%)."}, {"for": ["none"], "about": "Plane-wave PAW DFT on slabs in the DFT code, with no zero-point terms. A learned potential proposed the structures, r²SCAN+rVV10 converged them, and any other method is a single point on those. For five abstractions of H from silanes and germane by H or Br atoms in the gas, whose measured activation energies are 0.03 to 0.22 eV, r²SCAN+rVV10 and HSE06-D3(BJ) gave no barrier, and CCSD(T) on r²SCAN+rVV10's paths was 67% too low, so all missed our mark. The highest step of one atom's removal didn't predict the measured activation energies of eight whole etches of Si and SiO₂, and missed our mark. Three of those, all by halogens or their atoms, had a stage for which no path to a stable product was found, and the other five were off by 0.8 eV on average (about 80%). RPBE has no dispersion term, so can put a state that dispersion binds, as it does a large adsorbed molecule, far too high. The methods' agreement is therefore also counted without it. A value “on a cluster” is a hybrid's on the slab, corrected to the named method on a cluster that is cut from it, and so isn't independent of that hybrid's. One dopant atom in so small a slab is very heavy doping (about 2% of its Si atoms), with no depletion layer. Where its carrier leaves the band for the reacting site, the k-mesh is coarse: in the DFT code a finer one lowered two such barriers on B-doped Si by 0.09 eV (6%)."}], "members": [{"member": "As", "note": "Its own record lists a doubt. In its product Si52 has turned inside out.", "r²SCAN+rVV10": -4.37, "HSE06-D3(BJ)": -4.14, "rev-vdW-DF2": -4.58, "RPBE": -4.06}, {"member": "P", "note": "Its own record lists a doubt. In its product Si52 has turned inside out.", "r²SCAN+rVV10": -4.31, "HSE06-D3(BJ)": -4.07, "rev-vdW-DF2": -4.52, "RPBE": -3.99}, {"member": "none", "note": "Its own record lists a doubt.", "r²SCAN+rVV10": -4.07, "CCSD(T) on a cluster": -3.9, "HSE06-D3(BJ)": -3.84, "rev-vdW-DF2": -4.14, "RPBE": -3.57, "ωB97M-V on a cluster": -3.94}], "agreement": {"margin": 0.03, "all methods but RPBE and CCSD(T) on a cluster and ωB97M-V on a cluster": {"on_each_member's_sign": {"agree": 3, "disagree": 0}, "on_each_pair's_order": {"agree": 3, "disagree": 0}}, "all methods": {"on_each_member's_sign": {"agree": 3, "disagree": 0}, "on_each_pair's_order": {"agree": 3, "disagree": 0}}, "HSE06-D3(BJ) against r²SCAN+rVV10": {"on_each_member's_sign": {"agree": 3, "disagree": 0}, "on_each_pair's_order": {"agree": 3, "disagree": 0}, "mean_difference": 0.233, "mean_absolute_difference_as_percent_of_the_mean_size": 5.5, "mean_absolute_difference_in_changes_between_members_as_percent_of_their_mean_size": 3.3}, "rev-vdW-DF2 against r²SCAN+rVV10": {"on_each_member's_sign": {"agree": 3, "disagree": 0}, "on_each_pair's_order": {"agree": 3, "disagree": 0}, "mean_difference": -0.163, "mean_absolute_difference_as_percent_of_the_mean_size": 3.8, "mean_absolute_difference_in_changes_between_members_as_percent_of_their_mean_size": 46.7}, "RPBE against r²SCAN+rVV10": {"on_each_member's_sign": {"agree": 3, "disagree": 0}, "on_each_pair's_order": {"agree": 3, "disagree": 0}, "mean_difference": 0.377, "mean_absolute_difference_as_percent_of_the_mean_size": 8.9, "mean_absolute_difference_in_changes_between_members_as_percent_of_their_mean_size": 63.3}}}]}